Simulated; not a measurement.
{"formula": "Sr2Cu2O5", "space_group": "Pbam", "property": "Bader charges", "method": {"name": "r²SCAN, with Bader's analysis of the density", "program": "our DFT code", "known_error": "In our tests on over 100 crystals, our DFT code's and VASP's mean charges of an element differed by 0.01 e in the median, and by about 0.3 e at most, in perchlorates, where our DFT code's match a calculation with all the electrons."}, "notes": ["Sites are numbered by element in the order of the structure's list, and are given only where an element's atoms differ by 0.05 e or more.", "A Bader charge is not an oxidation state: in a salt it's usually smaller, and in an alloy it also counts how the atoms share the space.", "Our own script averages the atoms' charges, and gives any maximum of the density on a bond between two like atoms of a non-metal or metalloid to those atoms.", "Electrons between the atoms, as in an electride, count as an atom's unless the density has a maximum there."], "caution": "The crystal's structure or ground state is in some doubt; see the notes after the results.", "values": {"mean_charges_e": {"Sr": 1.61, "Cu": 1.26, "O": -1.15}, "charges_of_unlike_sites_e": {"O1": -1.21, "O2": -1.12, "O3": -1.15}, "mean_basin_volumes_Å3": {"Sr": 15.4, "Cu": 9.2, "O": 12.2}}, "structure": {"cell": {"a": 5.481, "b": 10.898, "c": 3.695}, "sites": [["Sr", "4g", 0.2169, 0.1348, 0], ["Cu", "4h", 0.2437, 0.3782, 0.5], ["O", "2b", 0, 0, 0.5], ["O", "4g", 0.2023, 0.4027, 0], ["O", "4h", 0.0104, 0.7321, 0.5]], "relaxed_in": "r²SCAN", "starting_structure": "a calculated one from the Materials Project"}, "ground_state": {"method": "r²SCAN", "program": "our DFT code", "energy_above_hull_meV_per_atom": 55, "magnetic_order": "none"}, "notes_on_the_results": {"notes": ["The remaining notes are on the crystal's structure and ground state.", "Learned potentials relaxed some other structures of this formula and put them higher, and DFT didn't calculate them, so one may still be lower.", "By the formula's charges, there are holes on its Cu or its anions, which r²SCAN may spread too far. So the real crystal may have moments or a gap, as most other salts with such holes do in our calculations."]}, "run_times": {"this_property": ["Our DFT code, r²SCAN single point with Bader charges (18 atoms, 420 k-points): 17 s on 16 vCPUs (AMD EPYC)."]}}